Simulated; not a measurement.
{"material": "amorphous HfMgO₃ on GaN", "family": "amorphous insulators on GaN and silicon carbide", "design": {"channel": "GaN", "host": "Mg", "guest": "Hf", "share": 0.5, "nitrogen": 0}, "what": "one cell of amorphous HfMgO₃", "formula": "Hf22Mg22O66", "method": "Quenched from the melt with the learned potential PET-MAD, which also gave the vibrations, and relaxed with its cell in r²SCAN (our DFT code). The gap with vibrations is from one snapshot, so its difference from the gap at rest is noisy. A gap is at Γ. It passes over one filled level for every 20 anions, and up to as many empty ones that are spread over fewer than ten atoms. The optical permittivity is from r²SCAN in VASP.", "check_against_measurements": {"summary": "Barriers for holes were compared with 18 photoemission values from three groups, mostly of simple oxides on GaN. A change of insulator within one group's values was 0.63 eV off, against 1.03 eV for predicting no change, but among the metal oxides alone it was hardly better than predicting no change. Barriers for electrons failed the same check (1.6 eV off, no better than no change), and oxynitrides, the interface's own dipole and the other properties are unchecked.", "properties": {"barrier for holes": {"bar": "missed, with an error in a change of 0.63 eV, where 0.5 was allowed and predicting no change gives 1.03", "least_change_taken_as_resolved": "0.65 eV"}}, "failed": {"barrier for electrons": "an error in a change of 1.63 eV, against a bar of 0.50 and 1.60 for predicting no change"}}, "known_limit": "Against 12 measured cases on GaN and SiC, ten of this method's conduction edges were within about 0.8 eV, as often high as low. MgO's was about 3 eV too low, and that of an oxide of Al and Ti 1.5 eV too high. So a change in the barrier for electrons between insulators was no better than predicting none.", "caveats": ["By our own rule, a cell is partly crystallised if its cations' strongest Bragg peak is over half a perfect crystal's. Glassy ones have 0.15 to 0.4 of it, and some lie between.", "The hybrid's gaps of these glasses can miss those of real films by about 2 eV either way. Silica's is 9.9 eV against a measured 8.9 (Afanas'ev and Stesmans, 2000), and MgO's barriers on GaN are 2.3 eV for holes and 0.1 for electrons, against a measured 1.2 and 2.8 (Supardan and colleagues, 2019)."], "quench_ps": 14.1, "partly_crystallised": false, "density_g_cm3": 6.785, "optical_permittivity_zz": 3.574, "gap_ev": {"r2scan": 4.531, "hse06": 5.53, "dielectric_dependent_pbe0": 6.549, "dielectric_dependent_pbe0_with_vibrations": 6.307}, "cations": {"Hf": {"anions_around": 6.091, "median_bond_angstrom": 2.091}, "Mg": {"anions_around": 4.864, "median_bond_angstrom": 2.038}}, "largest_force_left_ev_angstrom": 0.461, "structure_from_learned_potential": {"lattice_angstrom": [[11.068, 0.0, 0.0], [0.0, 11.068, 0.0], [0.0, 0.0, 11.068]], "sites_fractional": [["O", 0.1862, 0.0045, 0.6622], ["Mg", 0.2705, 0.9685, 0.8218], ["O", 0.437, 0.6698, 0.9219], ["O", 0.3867, 0.879, 0.4621], ["O", 0.3663, 0.3672, 0.8204], ["Mg", 0.3232, 0.0253, 0.5428], ["Mg", 0.0208, 0.3793, 0.2832], ["Mg", 0.7392, 0.9829, 0.9281], ["Hf", 0.5468, 0.7809, 0.4559], ["O", 0.712, 0.3744, 0.1214], ["Hf", 0.2626, 0.5401, 0.2039], ["O", 0.6779, 0.6319, 0.4562], ["O", 0.1187, 0.6322, 0.9296], ["O", 0.6044, 0.684, 0.0915], ["O", 0.5687, 0.9019, 0.9262], ["O", 0.4076, 0.3464, 0.4979], ["Hf", 0.2173, 0.4306, 0.7171], ["O", 0.1729, 0.7706, 0.537], ["Mg", 0.19, 0.8626, 0.1104], ["O", 0.2652, 0.132, 0.403], ["Hf", 0.7995, 0.2285, 0.179], ["Hf", 0.303, 0.2717, 0.0092], ["Hf", 0.0068, 0.1576, 0.9769], ["O", 0.0293, 0.7772, 0.0944], ["O", 0.6222, 0.4804, 0.9156], ["O", 0.4613, 0.978, 0.1408], ["O", 0.9565, 0.5286, 0.3811], ["Hf", 0.564, 0.2364, 0.4897], ["O", 0.615, 0.3727, 0.3772], ["O", 0.0621, 0.2273, 0.3967], ["Mg", 0.7133, 0.7462, 0.218], ["Hf", 0.9149, 0.9239, 0.132], ["O", 0.4733, 0.3264, 0.0406], ["O", 0.5674, 0.8298, 0.2824], ["O", 0.7644, 0.102, 0.3108], ["Mg", 0.3662, 0.0568, 0.2737], ["O", 0.3672, 0.8264, 0.7472], ["Hf", 0.4683, 0.2231, 0.7583], ["O", 0.463, 0.1138, 0.6152], ["O", 0.1218, 0.8333, 0.8114], ["Hf", 0.1241, 0.1103, 0.2579], ["O", 0.7988, 0.5871, 0.2127], ["O", 0.0579, 0.4425, 0.7831], ["O", 0.7323, 0.8666, 0.4823], ["Mg", 0.5431, 0.3618, 0.2025], ["Hf", 0.975, 0.6389, 0.2322], ["Hf", 0.4667, 0.7948, 0.0874], ["Hf", 0.6207, 0.0132, 0.2401], ["O", 0.841, 0.1098, 0.0364], ["O", 0.7964, 0.3284, 0.8479], ["O", 0.428, 0.4908, 0.2504], ["Mg", 0.083, 0.6217, 0.4735], ["O", 0.7457, 0.0261, 0.7551], ["Hf", 0.2626, 0.7139, 0.8665], ["Mg", 0.2568, 0.8006, 0.3608], ["O", 0.1491, 0.6629, 0.311], ["O", 0.3036, 0.862, 0.9767], ["O", 0.7309, 0.9162, 0.1292], ["Mg", 0.4847, 0.495, 0.4195], ["O", 0.2843, 0.6008, 0.7224], ["O", 0.9655, 0.0073, 0.5452], ["O", 0.2782, 0.4658, 0.0344], ["O", 0.2027, 0.4037, 0.3107], ["Mg", 0.329, 0.7291, 0.6], ["Hf", 0.7642, 0.5065, 0.8076], ["O", 0.6253, 0.1542, 0.124], ["O", 0.9926, 0.2384, 0.1573], ["O", 0.208, 0.26, 0.6399], ["O", 0.0789, 0.0216, 0.0734], ["O", 0.4294, 0.6464, 0.4823], ["Mg", 0.6439, 0.3055, 0.969], ["O", 0.5926, 0.1673, 0.8718], ["Hf", 0.0531, 0.8642, 0.635], ["Mg", 0.7158, 0.5484, 0.0635], ["O", 0.9699, 0.0205, 0.2998], ["O", 0.9647, 0.136, 0.8044], ["Mg", 0.0705, 0.1439, 0.6606], ["O", 0.0551, 0.5033, 0.1431], ["O", 0.611, 0.299, 0.668], ["O", 0.6766, 0.663, 0.7498], ["Mg", 0.5013, 0.0692, 0.9922], ["Mg", 0.4471, 0.4876, 0.9463], ["O", 0.5164, 0.1095, 0.3627], ["O", 0.8801, 0.801, 0.2654], ["Hf", 0.9709, 0.7414, 0.8993], ["O", 0.326, 0.7234, 0.1756], ["Mg", 0.0867, 0.4647, 0.9714], ["O", 0.726, 0.144, 0.5399], ["O", 0.9479, 0.7497, 0.5096], ["O", 0.1423, 0.4648, 0.5493], ["O", 0.2734, 0.1763, 0.1579], ["O", 0.9103, 0.7736, 0.7288], ["Hf", 0.5401, 0.7781, 0.8013], ["Hf", 0.8918, 0.1593, 0.4398], ["Mg", 0.8953, 0.8906, 0.4132], ["Hf", 0.7899, 0.1947, 0.7234], ["O", 0.5743, 0.836, 0.6331], ["Hf", 0.787, 0.7039, 0.5902], ["O", 0.883, 0.8859, 0.9534], ["Mg", 0.7734, 0.4851, 0.3652], ["O", 0.9234, 0.2543, 0.6011], ["O", 0.1297, 0.2882, 0.9548], ["O", 0.3526, 0.1255, 0.8931], ["Mg", 0.9765, 0.4228, 0.6188], ["Hf", 0.2335, 0.3055, 0.4598], ["O", 0.8386, 0.5292, 0.6367], ["O", 0.2159, 0.9477, 0.2638], ["Mg", 0.6724, 0.9822, 0.6043], ["O", 0.8568, 0.5933, 0.9338], ["O", 0.8518, 0.3142, 0.3378]]}, "structure_after_r2scan": {"lattice_angstrom": [[11.2, -0.14, 0.075], [-0.14, 10.992, -0.01], [0.075, -0.01, 10.972]], "sites_fractional": [["O", 0.2183, 0.9775, 0.6748], ["Mg", 0.2518, 0.9332, 0.8449], ["O", 0.4532, 0.6749, 0.9175], ["O", 0.4112, 0.903, 0.443], ["O", 0.344, 0.3823, 0.8397], ["Mg", 0.3793, 0.9867, 0.5981], ["Mg", 0.036, 0.3869, 0.2797], ["Mg", 0.742, 0.9878, 0.9371], ["Hf", 0.5694, 0.806, 0.476], ["O", 0.6838, 0.3719, 0.1172], ["Hf", 0.2719, 0.5602, 0.2154], ["O", 0.6902, 0.6507, 0.4305], ["O", 0.0951, 0.5698, 0.8832], ["O", 0.5985, 0.6809, 0.1168], ["O", 0.5661, 0.9027, 0.9181], ["O", 0.4114, 0.3587, 0.5107], ["Hf", 0.1672, 0.4186, 0.7597], ["O", 0.1966, 0.7478, 0.538], ["Mg", 0.1888, 0.8541, 0.1322], ["O", 0.2727, 0.1519, 0.3982], ["Hf", 0.7987, 0.2395, 0.1285], ["Hf", 0.3103, 0.2564, 0.9814], ["Hf", 0.0553, 0.1555, 0.9996], ["O", 0.0294, 0.7567, 0.0807], ["O", 0.6024, 0.4816, 0.9186], ["O", 0.4607, 0.9685, 0.1372], ["O", 0.9575, 0.5219, 0.3865], ["Hf", 0.565, 0.2312, 0.4614], ["O", 0.6234, 0.3869, 0.3805], ["O", 0.0632, 0.2424, 0.3951], ["Mg", 0.7154, 0.7412, 0.2404], ["Hf", 0.9156, 0.911, 0.1117], ["O", 0.4433, 0.3385, 0.0674], ["O", 0.6144, 0.8728, 0.3155], ["O", 0.7617, 0.1225, 0.265], ["Mg", 0.3821, 0.0258, 0.3135], ["O", 0.3608, 0.8009, 0.7533], ["Hf", 0.44, 0.2902, 0.7088], ["O", 0.474, 0.1427, 0.6019], ["O", 0.123, 0.8002, 0.8236], ["Hf", 0.136, 0.1021, 0.2823], ["O", 0.8098, 0.5874, 0.1987], ["O", 0.9896, 0.373, 0.7654], ["O", 0.7542, 0.8642, 0.5293], ["Mg", 0.5308, 0.3734, 0.2161], ["Hf", 0.9791, 0.6439, 0.2355], ["Hf", 0.4638, 0.7835, 0.0788], ["Hf", 0.6257, 0.0198, 0.2054], ["O", 0.8809, 0.0888, 0.0305], ["O", 0.7625, 0.3159, 0.857], ["O", 0.4287, 0.5044, 0.2729], ["Mg", 0.0958, 0.6078, 0.4692], ["O", 0.7673, 0.0649, 0.7734], ["Hf", 0.255, 0.6759, 0.887], ["Mg", 0.2756, 0.799, 0.377], ["O", 0.1508, 0.6784, 0.3078], ["O", 0.2933, 0.829, 0.9927], ["O", 0.7325, 0.9096, 0.1156], ["Mg", 0.5072, 0.5138, 0.4353], ["O", 0.2772, 0.5707, 0.7377], ["O", 0.005, 0.9851, 0.5673], ["O", 0.2896, 0.5582, 0.0339], ["O", 0.2046, 0.4327, 0.3362], ["Mg", 0.329, 0.6854, 0.6201], ["Hf", 0.7172, 0.4815, 0.7803], ["O", 0.6441, 0.1315, 0.0462], ["O", 0.9617, 0.297, 0.073], ["O", 0.2273, 0.2623, 0.6573], ["O", 0.081, 0.001, 0.104], ["O", 0.4566, 0.6645, 0.509], ["Mg", 0.6037, 0.2976, 0.962], ["O", 0.4814, 0.2012, 0.8639], ["Hf", 0.0747, 0.8385, 0.6387], ["Mg", 0.7094, 0.5491, 0.0542], ["O", 0.9639, 0.0396, 0.3227], ["O", 0.0259, 0.1249, 0.82], ["Mg", 0.1106, 0.111, 0.6553], ["O", 0.067, 0.5109, 0.1495], ["O", 0.5896, 0.382, 0.6813], ["O", 0.6676, 0.6722, 0.7215], ["Mg", 0.4809, 0.0529, 0.9681], ["Mg", 0.4386, 0.4974, 0.9599], ["O", 0.5168, 0.1496, 0.3105], ["O", 0.889, 0.8096, 0.2682], ["Hf", 0.9603, 0.7085, 0.8928], ["O", 0.3494, 0.7374, 0.2139], ["Mg", 0.022, 0.4431, 0.9883], ["O", 0.7104, 0.1394, 0.4976], ["O", 0.9693, 0.7406, 0.5004], ["O", 0.1293, 0.4579, 0.5724], ["O", 0.1905, 0.2076, 0.1381], ["O", 0.9236, 0.7464, 0.7203], ["Hf", 0.537, 0.7832, 0.7881], ["Hf", 0.8772, 0.1781, 0.4083], ["Mg", 0.9129, 0.895, 0.4278], ["Hf", 0.8765, 0.2109, 0.7654], ["O", 0.5514, 0.9, 0.6408], ["Hf", 0.8071, 0.69, 0.5803], ["O", 0.8722, 0.8564, 0.9426], ["Mg", 0.7778, 0.4836, 0.3471], ["O", 0.9064, 0.2381, 0.5855], ["O", 0.1476, 0.3153, 0.9299], ["O", 0.289, 0.0827, 0.9387], ["Mg", 0.9575, 0.4136, 0.5874], ["Hf", 0.2358, 0.3197, 0.4712], ["O", 0.8196, 0.5109, 0.6204], ["O", 0.222, 0.9446, 0.2852], ["Mg", 0.6978, 0.0089, 0.6248], ["O", 0.84, 0.5675, 0.9161], ["O", 0.8622, 0.3205, 0.297]]}, "run_times": ["r²SCAN and HSE06 on the channel's crystal in our DFT code (4 atoms): 11 s on 16 vCPUs (Intel Xeon).", "melt, quench and vibrations of the glass with PET-MAD, 6 runs (110 atoms): 1,648 to 2,528 s each on 4 vCPUs (AMD EPYC).", "r²SCAN relaxation of the glass in our DFT code, 6 runs (110 atoms): 123 to 495 s each on 16 vCPUs (AMD EPYC, Intel Xeon).", "levels of the glass in our DFT code, once with HSE06 and twice with dielectric-dependent PBE0, 6 runs (110 atoms): 381 to 506 s each on 16 vCPUs (AMD EPYC).", "melt and quench of the insulator on the channel with PET-MAD, 10 runs (292 atoms): 868 to 1,559 s each on 16 vCPUs (AMD EPYC, Intel Xeon).", "r²SCAN relaxation of the stack in our DFT code, 10 runs (382 atoms): 396 to 1,047 s each on 16 vCPUs (AMD EPYC, Intel Xeon)."]}